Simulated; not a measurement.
{"formula": "PbCuCoF6", "space_group": "C2/c", "property": "altermagnetism and spin splitting", "method": {"name": "r²SCAN+U (U = 2.3 eV on Co)", "program": "dft", "known_error": "Its classing of a given order agreed with a second analysis for all 137 antiferromagnets in our tests, so it is as sure as the calculated order and structure."}, "notes": ["These values belong to the calculated collinear order, which may well not be the real one, and another order would have others.", "In the calculated order, spins are opposed in all of the Co–Cu pairs at 3.06 Å and in none at 3.13 Å. The real crystal's pattern can be another.", "The values leave out spin–orbit coupling.", "The remaining notes are on the crystal's structure and ground state.", "r²SCAN+U can choose the wrong magnetic order, or give one to a crystal that really has none."], "caution": "The crystal's structure or ground state is in some doubt; see the notes after the results.", "structure": {"cell": {"a": 5.53, "b": 9.036, "c": 10.478, "beta": 92.05}, "sites": [["Pb", "4a", 0, 0, 0], ["Cu", "4e", 0, 0.3265, 0.25], ["Co", "4e", 0, 0.6652, 0.25], ["F", "8f", 0.1386, 0.4863, 0.351], ["F", "8f", 0.1669, 0.1909, 0.8661], ["F", "8f", 0.1777, 0.1781, 0.3473]], "relaxed_in": "r²SCAN+U (U = 2.3 eV on Co)", "starting_structure": "a calculated one from the Alexandria database"}, "values": {"is_altermagnet": false, "largest_spin_moment_within_a_sphere_μB": 2.62}, "ground_state": {"method": "r²SCAN+U", "program": "dft", "energy_above_hull_meV_per_atom": 38, "magnetic_order": "antiferromagnetic"}, "notes_on_the_results": {"notes": ["It isn't an altermagnet, since a translation takes one spin's atoms to the other's, which makes the two spins' bands the same at every k-point. None of the orders that were searched is one.", "The remaining notes are on the crystal's structure and ground state.", "The crystal's relaxation began in space group P-31c with 18 atoms in the primitive cell, and didn't keep that symmetry.", "The crystal has moments on Cu, which has no U, and in our tests on such compounds the gap in r²SCAN+U was typically a third of HSE06's."]}}